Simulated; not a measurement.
{"formula": "MnFe3Si8", "space_group": "P4/mmm", "property": "Bader charges", "method": {"name": "r²SCAN, with Bader's analysis of the density", "program": "our DFT code", "known_error": "In our tests on over 100 crystals, our DFT code's and VASP's mean charges of an element differed by 0.01 e in the median, and by about 0.3 e at most, in perchlorates, where our DFT code's match a calculation with all the electrons."}, "notes": ["Sites are numbered by element in the order of the structure's list, and are given only where an element's atoms differ by 0.05 e or more.", "A Bader charge is not an oxidation state: in a salt it's usually smaller, and in an alloy it also counts how the atoms share the space.", "Our own script averages the atoms' charges, and gives any maximum of the density on a bond between two like atoms of a non-metal or metalloid to those atoms.", "Electrons between the atoms, as in an electride, count as an atom's unless the density has a maximum there.", "The remaining notes are on the crystal's structure and ground state.", "r²SCAN puts the magnetic metals Cr, Fe and Co too low in energy beside many of their compounds, so one that has been made can seem unstable, most of all where that element is among its competing phases.", "r²SCAN can give a metal moments that are too large, or that the real one lacks, and can choose the wrong order."], "caution": "The crystal's structure or ground state is in some doubt; see the notes after the results.", "values": {"mean_charges_e": {"Mn": -0.15, "Fe": -0.54, "Si": 0.22}, "charges_of_unlike_sites_e": {"Si1": 0.12, "Si2": 0.22, "Si3": 0.28, "Si4": 0.26}, "mean_basin_volumes_Å3": {"Mn": 10.6, "Fe": 11.3, "Si": 13.0}}, "structure": {"cell": {"a": 2.699, "c": 20.408}, "sites": [["Mn", "1a", 0, 0, 0], ["Fe", "1b", 0, 0, 0.5], ["Fe", "2g", 0, 0, 0.2508], ["Si", "2h", 0.5, 0.5, 0.0681], ["Si", "2h", 0.5, 0.5, 0.1831], ["Si", "2h", 0.5, 0.5, 0.318], ["Si", "2h", 0.5, 0.5, 0.4326]], "relaxed_in": "r²SCAN", "starting_structure": "a calculated one from the Materials Project"}, "ground_state": {"method": "r²SCAN", "program": "our DFT code", "energy_above_hull_meV_per_atom": 67, "magnetic_order": "ferromagnetic", "kind_of_order_is_decided_in_this_method": false}, "notes_on_the_results": {"notes": ["The remaining notes are on the crystal's structure and ground state.", "The magnetic order is undecided, since the lowest states are too close to rank with confidence."]}, "run_times": {"this_property": ["Our DFT code, r²SCAN single point with Bader charges (12 atoms, 676 k-points, spin-polarised): 33 s on 16 vCPUs (AMD EPYC)."]}}